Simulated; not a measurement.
{"step": "TaI* → Ta* + I*", "covered_by": "Al*, 24 in the cell, or 17.2 a nm²", "face": "Al₃Ta(110)", "about": "Part of a network of reactions for the thermal atomic layer deposition of Al3Ta on itself. The slab was cut from the crystal at rev-vdW-DF2's lattice (a = 3.846, c = 8.550 Å), and is 8.1 Å thick, with its lowest 57% of atoms held and Al outermost. In rev-vdW-DF2 it had the lowest surface energy of 23 endings of 9 low-index faces that aren't polar, each in its smallest cell, at chemical potentials midway between those of the film's equilibria with its two neighbouring solids. In rev-vdW-DF2's tests of this slab with Cl, CO and an adatom, a finer k-mesh than the energies' moved an energy of adsorption by up to 0.01 eV (0.7%), a wider cell (where the site was the same) by 0.01 eV (0.6%), and more held layers by 0.04 eV (2.3%), where the percentages are of those energies' mean size.", "method": "Plane-wave PAW DFT in our DFT code. rev-vdW-DF2 made the structures and vibrations, from starts that learned potentials proposed, and r²SCAN+rVV10, optB88-vdW and RPBE are single points on those structures. optB88-vdW is close kin to rev-vdW-DF2, so their agreement shows little. RPBE has no dispersion, so it binds large fragments too weakly, to the slab and to each other. A star marks what is adsorbed. Energies are electronic, with no zero-point energy unless they say so. PET-MAD ran with D3 dispersion. The slab is Al66Ta18, with its lowest 48 atoms held, in a cell of 1.40 nm² by 27.5 Å, with a dipole correction. Its k-mesh is 2×2 shifted for structures and 3×3 for energies, which are extrapolated from a Gaussian smearing of 0.2 eV. Each energy had a search for lower electronic states. rev-vdW-DF2's also tested for a magnet, and the other methods have spin only where it found one. In a bond or a structure the slab's atoms are marked (s) and the layer's (l), and z is from the slab's highest atom under the layer alone. Atoms count as bonded within 1.22 times the sum of their covalent radii plus 0.1 Å, and hollows of different stacking aren't told apart. Wavenumbers are with the slab held still, so by the reduced mass the stretch of a bond to one of its atoms is too low, by up to about half where that atom is much the lighter. The layer is held still too, so the stretch of a heavy atom's bond to one of its light atoms can be several times too low. The layer serves as the surface. Its atoms stay near their places in the lowest arrangement found in which all touch the slab, and none of the slab's moves by over about 1.8 Å. Each energy is taken against that layer alone. Whatever the equation names is added to the whole layer. Whether such a layer would form, or last at a process's temperature, isn't tested here. Each reactant and product is at its lowest found, in a cell of its own with the whole layer.", "the_layer_alone_in_rev-vdW-DF2": {"copies_by_their_bonds": {"Al to 1 Al": 12, "Al to 5 Al": 6, "Al to 4 Al and 1 Ta": 6}, "contacts_of_bonding_length_between_copies": {"Al–Al": 72}}, "search": "The learned potential PET-MAD began 18 scans and 40 guesses with the bonds half made, and refined the lowest. Another search began from a low pose of TaI* that DFT had relaxed, and DFT also tried pulling that apart. DFT tried only the lowest few paths, and a lower one may exist. Moves between sites are taken to be faster than the step.", "known_errors": ["Against 15 barriers of small molecules on Ru, Rh, Ir and NiAl, derived from measurements (three are those of functionals that match molecular beams, one of them RPBE), the mean absolute error was 0.41 eV (46% of the mean size) in rev-vdW-DF2, 0.50 (55%) in r²SCAN+rVV10, 0.35 (39%) in optB88-vdW and 0.16 (18%) in RPBE. On average rev-vdW-DF2 put the 7 from the gas 0.56 eV (77%) too low, the 5 splittings on the surface 0.29 eV (31%) too low and the 3 recombinations 0.28 eV (22%) too high. In rev-vdW-DF2, 29 differences between them of over 0.2 eV (0.87 on average) were 58% off, and 86% had the right sign. So rev-vdW-DF2 missed our pass mark (0.2 eV and 25%, with differences under 50% off and 85% right in sign). RPBE met it. Trends between faces are barely tested. No measured case had a halogen, a precursor or a large ligand, or was on Mo or a silicide.", "In all 26 whole reactions that were checked against tabulated enthalpies (of metal halides, carbonyls and RuO₄), all four methods put the way from the gaseous precursor to the film too far uphill, by a mean 1.6 to 1.9 eV a molecule (47% to 57% of the mean size). Their spread doesn't show this error, and how it's shared among the steps is unknown.", "That check is of clean faces. Among spectators only two values were checked, water's binding among O on Ru and CO's barrier to burning among O on Rh (with 0.44 of a layer, against the measured 0.5), and the mean absolute error was 0.18 eV (20% of the mean size) in rev-vdW-DF2, 0.33 (37%) in r²SCAN+rVV10, 0.18 (21%) in optB88-vdW and 0.27 (30%) in RPBE. These are too few for a pass.", "A lower arrangement may exist. A fragment that is no step's reactant has seldom had such a start.", "Of 161 random states and tops on covered faces, a search twice as long from another seed found one lower by over 0.1 eV for 29 (18%), by 1.12 eV at most, and only a higher one for 25. It found one for 1 of the 2 that had none.", "In 14 random cases with no spin in the narrower cells, VASP's r²SCAN+rVV10 gave the saddles' heights over their two ends within 0.008 eV of this program's on average (1.0% of their mean size), and 0.04 eV at worst."], "outcome": "On the lowest proposed path DFT couldn't converge this step's saddle, so the barrier is only an estimate, which may be too high or too low. The top is no stationary point: DFT relaxed it with its reacting coordinates held where PET-MAD's path was highest, and with springs on any other bond within the adsorbate that was about to part. Its distances from the slab were held too, as a first relaxation slid away from that point or was otherwise unsound. ", "top_above_the_reactants_eV": {"clean": {"rev-vdW-DF2": 0.85, "r²SCAN+rVV10": 0.98, "optB88-vdW": 0.82, "RPBE": 0.81}}, "top_above_the_products_eV": {"clean": {"rev-vdW-DF2": 0.19, "r²SCAN+rVV10": 0.19, "optB88-vdW": 0.16, "RPBE": 0.18}}, "reaction_energy_eV": {"covered": {"rev-vdW-DF2": 0.77, "r²SCAN+rVV10": 0.94, "optB88-vdW": 0.73, "RPBE": 0.91, "range": "0.21 eV, 25% of their mean size (0.21 eV without RPBE)", "signs": "agree"}, "clean": {"rev-vdW-DF2": 0.67, "r²SCAN+rVV10": 0.79, "optB88-vdW": 0.66, "RPBE": 0.63}}, "in_rev-vdW-DF2": {"apart": {"TaI*": "Ta to 6 Al", "Ta*": "Ta to 8 Al", "I*": "I to 2 Al"}, "at_the_top": {"bonds_to_the_slab_Å": {"Ta1–Al(l)": [2.49, 2.7, 2.71, 2.74, 2.76, 2.77, 2.81], "I2–Al(l)": [2.76, 2.86]}, "bader_charge_e": -1.76, "bader_charges_e": {"Ta1": -1.05, "I2": -0.71}, "work_function_eV": {"the_layer_alone": 4.35, "with_it": 4.36}, "wavenumbers_cm-1": "21 37 104 114 123 146", "structure_Å": "Ta1 0.00 0.00 3.61; I2 -2.80 3.08 5.38; Al(l) -2.31 0.24 2.03; Al(l) 2.74 -0.05 3.60; Al(l) 0.47 -0.11 1.17; Al(l) -1.20 2.44 3.10; Al(l) 1.44 -2.22 2.80; Al(l) 1.46 2.09 2.71; Al(l) -1.27 -2.24 2.78; Al(l) -3.98 2.29 3.01"}}, "notes": ["Where a top lies below the reactants or the products, the barrier is only the rise to the higher of those."], "doubts": ["Some of these results are doubtful; see the notes after them."], "notes_on_the_results": {"doubts": ["TaI* moves distant atoms of the slab or the layer by up to 0.64 Å, so its energy may include a change of the face itself.", "In rev-vdW-DF2 3 of 4 starts of TaI* didn't stay as they were. The lowest of those moved an atom of the surface by 1.8 Å, 0.56 eV below the given state, which may be short-lived.", "Ta* moves distant atoms of the slab or the layer by up to 0.86 Å, so its energy may include a change of the face itself.", "In rev-vdW-DF2 1 of 3 starts of Ta* didn't stay as they were. The lowest of those moved an atom of the surface by 1.9 Å, 0.26 eV below the given state, which may be short-lived.", "The top moves an atom of the slab or the layer by 1.92 Å, so it doesn't simply lie on the face as that was cut."]}, "run_times": ["a search for a fragment's layers with the learned potential PET-MAD (114 atoms): 2,377 s on 16 vCPUs (AMD EPYC).", "anneals by molecular dynamics, and relaxations with a learned potential, and not DFT (108 atoms): 143 s on one shared H100.", "relaxations with a learned potential, and not DFT (108 atoms): 1 s on one shared H100.", "rev-vdW-DF2 relaxation of a slab in our DFT code, 2 runs (108 atoms): 69 to 125 s each on 16 vCPUs (AMD EPYC, Intel Xeon).", "rev-vdW-DF2 single point on a slab in our DFT code, with a search for lower electronic states, 4 runs (108 to 110 atoms): 64 to 701 s each on 16 vCPUs (AMD EPYC, Intel Xeon).", "a search for a fragment's poses with the learned potential PET-MAD (110 atoms): 254 s on 16 vCPUs (Intel Xeon).", "a search for a step's saddles with the learned potential PET-MAD, 2 runs (110 atoms): 773 to 1,410 s each on 16 vCPUs (AMD EPYC).", "rev-vdW-DF2 search for a saddle and its ends in our DFT code, with the learned potential PET-MAD choosing the steps, 4 runs (110 atoms): 1,022 to 5,600 s each on 16 vCPUs (AMD EPYC, Intel Xeon).", "r²SCAN+rVV10 single point on a slab in our DFT code, with a search for lower electronic states, 2 runs (108 to 110 atoms): 146 to 197 s each on 16 vCPUs (AMD EPYC).", "optB88-vdW single point on a slab in our DFT code, with a search for lower electronic states, 2 runs (108 to 110 atoms): 59 to 74 s each on 16 vCPUs (AMD EPYC, Intel Xeon).", "RPBE single point on a slab in our DFT code, with a search for lower electronic states, 2 runs (108 to 110 atoms): 48 to 95 s each on 16 vCPUs (AMD EPYC, Intel Xeon).", "rev-vdW-DF2 relaxation of a held top in our DFT code, with the learned potential PET-MAD choosing the steps (110 atoms): 406 s on 16 vCPUs (Intel Xeon).", "rev-vdW-DF2 force constants of an adsorbate by finite differences in our DFT code (110 atoms): 182 s on 16 vCPUs (AMD EPYC)."]}